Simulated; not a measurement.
{"formula": "TcOF2", "space_group": "Pnna", "property": "effective masses", "method": {"name": "r²SCAN without spin–orbit coupling or phonons, as the bare bands' conductivity masses, averaged over each edge's carriers at 300 K", "program": "The DFT code and BoltzTraP2 26.3.1"}, "notes": ["A carrier's mass is the harmonic mean over directions.", "The distance to the next band is the least at one k-point, among the states within 0.1 eV of the edge.", "The moments are held in their order, which a real crystal may have lost at 300 K. Another order, even of nearly the same energy, can halve or double a heavy mass.", "Coordinates of k are in the reciprocal axes of the conventional cell.", "The remaining notes are on the crystal's structure and ground state.", "r²SCAN can choose the wrong magnetic order, or give one to a crystal that really has none."], "caution": "Some of these results are doubtful; see the notes after them.", "values": {"electron_mass_mₑ": 5.0, "electron_masses_by_direction_mₑ": {"along c": 2.5, "along a": 9.3, "along b": 9.5}, "electron_density_of_states_mass_mₑ": 8.1, "effective_density_of_conduction_states_at_300_K_per_cm3": 5.7e+20, "conduction_bottom_at": "zone-boundary point k = (0.5, 0.5, 0.5)", "distance_to_the_next_conduction_band_of_its_spin_eV": 0.12, "hole_mass_mₑ": 2.3, "hole_masses_by_direction_mₑ": {"along b": 0.86, "along c": 11, "along a": 26}, "hole_density_of_states_mass_mₑ": 6.5, "effective_density_of_valence_states_at_300_K_per_cm3": 4.1e+20, "valence_top_at": "zone-boundary point k = (0.5, 0.5, 0.5)", "distance_to_the_next_valence_band_of_its_spin_eV": 0.0}, "structure": {"cell": {"a": 5.384, "b": 4.898, "c": 8.553}, "sites": [["Tc", "4c", 0.25, 0, 0.1053], ["O", "4d", 0.1375, 0.25, 0.25], ["F", "8e", 0.0696, 0.2053, 0.9222]], "relaxed_in": "r²SCAN", "starting_structure": "a calculated one from the Alexandria database"}, "ground_state": {"method": "r²SCAN", "program": "dft", "energy_above_hull_meV_per_atom": 76, "magnetic_order": "antiferromagnetic"}, "notes_on_the_results": {"notes": ["The gap of these bands, 1.23 eV, is well under HSE06's, 2.56, so their edges may be other states than the real ones, or have other shapes.", "The remaining notes are on the crystal's structure and ground state.", "The crystal lies 76 meV per atom above another structure of this formula, one from our own calculations in space group Cc.", "Without a U, the gap in r²SCAN of a compound with moments on an open d shell can be several times too narrow."], "on_the_method": {"known_error": "We have no test on magnets or on bands as narrow as its electrons', whose masses depend strongly on the functional, and whose real carriers often hop as small polarons."}}, "run_times": {"this_property": ["r²SCAN single point with band energies, 6 runs (16 atoms, 180 k-points, spin-polarised): from 34 s (bands at 52 k-points) to 2.1 min (bands at 320 k-points) on 16 vCPUs (Intel Xeon), summing to 6.5 min.", "BoltzTraP2, band interpolation and Boltzmann transport (16 atoms, 12 bands, 797 irreducible k-points): 26 s on 4 vCPUs (Intel Xeon).", "Together these used 1.8 vCPU-hours."]}}